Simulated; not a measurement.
{"formula": "HfZr2P2", "space_group": "P4/mbm", "property": "Bader charges", "method": {"name": "r²SCAN, with Bader's analysis of the density", "program": "our DFT code", "known_error": "In our tests on over 100 crystals, our DFT code's and VASP's mean charges of an element differed by 0.01 e in the median, and by about 0.3 e at most, in perchlorates, where our DFT code's match a calculation with all the electrons."}, "notes": ["A Bader charge is not an oxidation state: in a salt it's usually smaller, and in an alloy it also counts how the atoms share the space.", "Our own script averages the atoms' charges, and gives any maximum of the density on a bond between two like atoms of a non-metal or metalloid to those atoms.", "Electrons between the atoms, as in an electride, count as an atom's unless the density has a maximum there.", "The values leave out spin–orbit coupling."], "caution": "The crystal's structure or ground state is in some doubt; see the notes after the results.", "values": {"mean_charges_e": {"Hf": 0.88, "Zr": 1.34, "P": -1.78}, "mean_basin_volumes_Å3": {"Hf": 17.6, "Zr": 14.6, "P": 20.7}}, "structure": {"cell": {"a": 6.977, "c": 3.628}, "sites": [["Hf", "2a", 0, 0, 0], ["Zr", "4h", 0.1605, 0.6605, 0.5], ["P", "4g", 0.3583, 0.8583, 0]], "relaxed_in": "r²SCAN", "starting_structure": "a calculated one from the Alexandria database"}, "ground_state": {"method": "r²SCAN", "program": "our DFT code", "energy_above_hull_meV_per_atom": 52, "magnetic_order": "none"}, "notes_on_the_results": {"notes": ["The remaining notes are on the crystal's structure and ground state.", "The crystal lies 52 meV per atom above another structure of this formula, one from our own calculations in space group Pnma."]}, "run_times": {"this_property": ["Our DFT code, r²SCAN single point with Bader charges (10 atoms, 504 k-points): 26 s on 4 vCPUs (AMD EPYC)."]}}